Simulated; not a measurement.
{"formula": "Mg4W2O9", "space_group": "C2/c", "property": "surface energy and band edges", "of": {"face": "(1 1 -2)", "termination": "half a plane of O, with Mg at 0.74 Å, half a plane of O at 1.07 Å and O at 1.36 Å beneath it as cut"}, "method": {"name": "r²SCAN+U (U = 3 eV on W) on a slab", "program": "dft"}, "notes": ["Those differ slightly, which adds to the error of any difference between the runs, and can by itself fail a check.", "The cut isn't flat, but goes round some atoms.", "The cut breaks 23.4 Mg–O (2.02 to 2.23 Å) bonds per nm², for the two new faces together.", "In the slab, the orbitals that have a U started from the crystal's own filling. The free atoms were slightly shaken. The outer ions' other fillings weren't searched, and one may lie lower.", "The slab is bare and stoichiometric. A learned potential (PET-OMat) chose its cut and starting positions, from which r²SCAN+U relaxed it.", "The values leave out spin–orbit coupling.", "The remaining notes are on the crystal's structure and ground state.", "The gap in r²SCAN+U may be too narrow, but a U on Mo or W can also open a gap in a crystal that is really a metal.", "The magnetic orders were compared without spin–orbit coupling, which is strong on W, and can change which is lowest.", "r²SCAN+U can choose the wrong magnetic order, or give one to a crystal that really has none.", "A U can give moments to a compound with one d electron that really has none, as it does the metal SrVO₃, and VO₂, whose ions really pair."], "caution": "Some of these results are doubtful; see the notes after them.", "values": {"surface_energy_J_per_m2": null, "ionisation_energy_eV": null, "electron_affinity_eV": null}, "structure": {"cell": {"a": 8.996, "b": 5.123, "c": 13.932, "beta": 90.87}, "sites": [["Mg", "8f", 0.1694, 0.0043, 0.3109], ["Mg", "8f", 0.1724, 0.0027, 0.5177], ["W", "8f", 0.0031, 0.493, 0.6444], ["O", "4e", 0, 0.2174, 0.25], ["O", "8f", 0.0119, 0.1749, 0.9137], ["O", "8f", 0.1481, 0.3564, 0.751], ["O", "8f", 0.1549, 0.301, 0.4165], ["O", "8f", 0.1741, 0.3466, 0.0857]], "relaxed_in": "r²SCAN+U (U = 3 eV on W)", "starting_structure": "a calculated one from the Alexandria database", "slab": {"atoms": 90, "thickness_A": 11.3, "surface_cell": {"a": 5.18, "b": 16.48, "gamma": 90.3}}}, "ground_state": {"method": "r²SCAN+U", "program": "dft", "energy_above_hull_meV_per_atom": 64, "magnetic_order": "ferromagnetic", "kind_of_order_is_decided_in_this_method": false}, "notes_on_the_results": {"notes": ["The slab, or the cell that it's set against, may not have kept the crystal's state of spins and orbitals. So its figures are unreliable, and none is given as a value.", "The remaining notes are on the crystal's structure and ground state.", "The lowest calculated mixture of competing phases rests on the fitted energy of W, with which that metal's compounds are usually off by 0.1 eV for each of its atoms, and seldom by over 0.3. Alloys and other metal-rich compounds of W are left out in r²SCAN+U, and one of them might lower the mixture.", "The magnetic order is undecided, since the lowest states are too close to rank with confidence.", "The gap depends on the order: in r²SCAN+U and on the same k-points, another state, with opposed spins and no net moment, has a gap that is 0.08 eV wider.", "A U works against bonds between atoms of Mo or W, and favours moments in their place. In this crystal, atoms of Mo or W have moments, and their polyhedra share edges or faces. Not all such neighbours really bond. But if these do, their moments, their couplings and the gap may be false, and a form with shorter bonds may be more stable. An oxide may also seem much more stable than it is: of 36 with such moments, the U lowered the energy above the hull in 28, and by over 100 meV per atom in 11."], "on_the_method": {"known_error": "None applies, since it gives no value."}}, "run_times": {"this_property": ["The learned potential PET-OMat, first guess at the structure, which DFT may not use (30 atoms): 11 s on 4 vCPUs (AMD EPYC).", "The learned potential PET-OMat, screening and relaxations of candidate slabs, 4 runs: from 2.1 min (at most 96 atoms, 1 face) to 16 min (at most 200 atoms, 7 faces) on 16 vCPUs, summing to 27 min.", "r²SCAN+U relaxation in a fixed cell, 8 runs (spin-polarised): from 54 s (30 atoms, 32 k-points, 9 steps) to 13 min (150 atoms, 8 k-points, cell with vacuum, 8 steps) on 16 vCPUs (AMD EPYC), summing to 29 min.", "r²SCAN+U single point, 10 runs (spin-polarised): from 10 s (30 atoms, 32 k-points) to 3.4 min (150 atoms, 8 k-points, cell with vacuum) on 16 vCPUs (AMD EPYC), summing to 9.4 min.", "r²SCAN+U single point with band energies, 3 runs (spin-polarised): from 12 s (30 atoms, 30 k-points, bands at 1 k-point) to 19 min (150 atoms, 8 k-points, bands at 22 k-points, cell with vacuum) on 16 vCPUs, summing to 21 min.", "HSE06 single point with band energies (30 atoms, 30 k-points, bands at 3 k-points, spin-polarised): 1.7 min on 16 vCPUs (AMD EPYC).", "PBEsol+U single point, 2 runs (30 atoms, 9 k-points, spin-polarised): 8 to 9 s each on 4 vCPUs (AMD EPYC).", "PBEsol+U search for the lowest filling of the orbitals (30 atoms, 9 k-points, spin-polarised, light settings): 1.8 min on 4 vCPUs (AMD EPYC).", "HSE06 single point with band energies (30 atoms, 30 k-points, bands at 3 k-points, spin-polarised): 5.4 min on 16 vCPUs (AMD EPYC).", "HSE06 single point (30 atoms, 9 k-points, spin-polarised, cell with vacuum): 6.8 min on 16 vCPUs (AMD EPYC).", "HSE06 single point (90 atoms, 3 k-points, spin-polarised, cell with vacuum): 58 min on 32 vCPUs (AMD EPYC).", "Together these used 58 vCPU-hours.", "These runs were for 3 cuts of its faces together."]}}